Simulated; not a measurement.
{"series": "Sc(CH3NC(CH3)NCH2)Cp2* → ScCp2* + CH3NC(CH3)NCH2* (Cp is cyclopentadienyl, C5H5), on the clean faces of conductors", "what_changes": "the face", "about": "These values are gathered from the members' own records, and the series may have further members that aren't given here. A pair of members is compared in the methods that have both. The methods disagree on it if two put it in opposite orders, each by more than any stated margin, and it's otherwise too close to tell if one is within that margin. Signs are counted likewise. A percentage is null where the mean size is within the margin. Agreement between methods doesn't show that they're right.", "quantities": [{"quantity": "the reaction's energy, in eV", "methods_and_checks": ["Plane-wave PAW DFT. rev-vdW-DF2 made the structures and vibrations, from starts that learned potentials proposed, and r²SCAN+rVV10, optB88-vdW and RPBE are single points on those structures. optB88-vdW is close kin to rev-vdW-DF2, so their agreement shows little, and RPBE has no dispersion, so it binds large fragments too weakly. A star marks what is adsorbed. Each fragment is alone in its cell on a clean face, where a film that grows is crowded and rough. Energies are electronic, with no zero-point energy unless they say so. Against 9 binding energies of H, O and small molecules on Ru, Rh and Ir, derived from measurements, the mean absolute error was 0.33 eV (29% of the mean size) in rev-vdW-DF2, 0.49 (43%) in r²SCAN+rVV10, 0.33 (29%) in optB88-vdW and 0.29 (25%) in RPBE. In rev-vdW-DF2, all of them were too strong. RPBE's error is mostly that of NH₃ and two alkanes, which it binds too weakly or not at all. In rev-vdW-DF2, 7 differences between them of over 0.2 eV (0.61 on average) were 25% off, and 100% had the right sign. So rev-vdW-DF2 missed our pass mark (0.2 eV and 25%, with differences under 50% off and 85% right in sign). Trends between faces are barely tested. No measured case had a halogen, a precursor or a large ligand, or was on Mo or a compound. In all 26 whole reactions that were checked against tabulated enthalpies (of metal halides, carbonyls and RuO₄), all four methods put the way from the gaseous precursor to the film too far uphill, by a mean 1.6 to 1.9 eV a molecule (47% to 57% of the mean size). Their spread doesn't show this error, and how it's shared among the steps is unknown."], "members": [{"member": "Al₃Sc(111)", "rev-vdW-DF2": -0.46, "r²SCAN+rVV10": -0.48, "optB88-vdW": -0.31, "RPBE": 0.15}, {"member": "ScSi(010)", "note": "Sc(CH3NC(CH3)NCH2)Cp2* has a ring that lies on the slab, and holds its Sc by only one carbon, so it's well on the way to splitting.", "rev-vdW-DF2": 0.17, "r²SCAN+rVV10": 0.18, "optB88-vdW": 0.24, "RPBE": -0.08}], "agreement": {"margin": 0.05, "all methods but RPBE": {"on_each_member's_sign": {"agree": 2, "disagree": 0}, "on_each_pair's_order": {"agree": 1, "disagree": 0}}, "all methods": {"on_each_member's_sign": {"agree": 0, "disagree": 2}, "on_each_pair's_order": {"agree": 0, "disagree": 1}}, "r²SCAN+rVV10 against rev-vdW-DF2": {"on_each_member's_sign": {"agree": 2, "disagree": 0}, "on_each_pair's_order": {"agree": 1, "disagree": 0}, "mean_difference": -0.005, "mean_absolute_difference_as_percent_of_the_mean_size": 4.8, "mean_absolute_difference_in_changes_between_members_as_percent_of_their_mean_size": 4.8}, "optB88-vdW against rev-vdW-DF2": {"on_each_member's_sign": {"agree": 2, "disagree": 0}, "on_each_pair's_order": {"agree": 1, "disagree": 0}, "mean_difference": 0.11, "mean_absolute_difference_as_percent_of_the_mean_size": 34.9, "mean_absolute_difference_in_changes_between_members_as_percent_of_their_mean_size": 12.7}, "RPBE against rev-vdW-DF2": {"on_each_member's_sign": {"agree": 0, "disagree": 2}, "on_each_pair's_order": {"agree": 0, "disagree": 1}, "mean_difference": 0.18, "mean_absolute_difference_as_percent_of_the_mean_size": 136.5, "mean_absolute_difference_in_changes_between_members_as_percent_of_their_mean_size": 136.5}}}, {"quantity": "the barrier, as the rise from the reactants to the highest of them, the top and the products, in eV", "methods_and_checks": ["Plane-wave PAW DFT. rev-vdW-DF2 made the structures and vibrations, from starts that learned potentials proposed, and r²SCAN+rVV10, optB88-vdW and RPBE are single points on those structures. optB88-vdW is close kin to rev-vdW-DF2, so their agreement shows little, and RPBE has no dispersion, so it binds large fragments too weakly. A star marks what is adsorbed. Each fragment is alone in its cell on a clean face, where a film that grows is crowded and rough. Energies are electronic, with no zero-point energy unless they say so. Against 15 barriers of small molecules on Ru, Rh, Ir and NiAl, derived from measurements (three are those of functionals that match molecular beams, one of them RPBE), the mean absolute error was 0.41 eV (46% of the mean size) in rev-vdW-DF2, 0.50 (55%) in r²SCAN+rVV10, 0.35 (39%) in optB88-vdW and 0.16 (18%) in RPBE. On average rev-vdW-DF2 put the 7 from the gas 0.56 eV (77%) too low, the 5 splittings on the surface 0.29 eV (31%) too low and the 3 recombinations 0.28 eV (22%) too high. In rev-vdW-DF2, 29 differences between them of over 0.2 eV (0.87 on average) were 58% off, and 86% had the right sign. So rev-vdW-DF2 missed our pass mark (0.2 eV and 25%, with differences under 50% off and 85% right in sign). RPBE met it. Trends between faces are barely tested. No measured case had a halogen, a precursor or a large ligand, or was on Mo or a silicide. In all 26 whole reactions that were checked against tabulated enthalpies (of metal halides, carbonyls and RuO₄), all four methods put the way from the gaseous precursor to the film too far uphill, by a mean 1.6 to 1.9 eV a molecule (47% to 57% of the mean size). Their spread doesn't show this error, and how it's shared among the steps is unknown."], "members": [{"member": "Al₃Sc(111)", "optB88-vdW": 0.5, "RPBE": 1.15}, {"member": "ScSi(010)", "note": "On the lowest proposed path DFT couldn't converge this step's saddle, so the barrier is only an estimate, which may be too high or too low. Sc(CH3NC(CH3)NCH2)Cp2* has a ring that lies on the slab, and holds its Sc by only one carbon, so it's well on the way to splitting.", "rev-vdW-DF2": 1.0, "r²SCAN+rVV10": 1.04, "optB88-vdW": 1.0, "RPBE": 0.82}]}]}